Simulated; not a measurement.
{"formula": "PuAu2Zn3", "space_group": "P6/mmm", "property": "Mössbauer parameters", "of": {"nucleus": "197Au"}, "method": {"name": "r²SCAN", "program": "dft", "known_error": "Those of linear gold(I) were 11 to 38% too small, and those of square-planar gold(III) up to 1.9 mm/s off, most of all where the measured one is near zero. These runs use the DFT code's usual PAW data, as the ground state did."}, "notes": ["The hyperfine field rests on the calculated magnetic order, leaves out its orbital and dipolar parts, which can be as large, and isn't given as a value. It has hardly been tested at this nucleus, and may be several times off.", "Spin–orbit coupling is left out, which can move the gradients at and beside Pu and Au. In our tests it moved some heavy elements' by next to nothing, and Bi's in Bi₂Se₃ by over half.", "The gradients are those of the magnetic state, whose order, uneven filling of the orbitals or slight distortion can give a site a gradient or an asymmetry that the structure's symmetry forbids.", "The line was fitted to shifts from −1.47 to +2.45 mm/s, so one outside that range may be further off.", "The remaining notes are on the crystal's structure and ground state.", "A partly filled 5f shell has several states in r²SCAN, and a calculation can end in one that is up to 0.1 eV per atom above the lowest, with another gap and another ranking of the magnetic orders. In our tests, r²SCAN's volumes for metals with moments on plutonium ran from 6% too small to 10% too large.", "The ground state's moments on plutonium are the spins alone, without the orbital moments that spin–orbit coupling brings. The real moments on plutonium, and their order, may be quite different, and in many such metals they vanish.", "DFT can miss strong correlation in the 5f bands of plutonium, so the real states at the Fermi level may be quite different.", "r²SCAN can give a metal moments that are too large, or that the real one lacks, and can choose the wrong order."], "caution": "The crystal's structure or ground state is in some doubt; see the notes after the results.", "values": {"sites": {"Au": {"isomer_shift_mm_per_s": null, "quadrupole_splitting_mm_per_s": -1.37, "Vzz_1e21_V_per_m2": -12.9, "asymmetry": 0, "Vzz_axis": "along c", "contact_hyperfine_field_T": null}}}, "structure": {"cell": {"a": 5.413, "c": 4.385}, "sites": [["Pu", "1a", 0, 0, 0], ["Au", "2c", "1/3", "2/3", 0], ["Zn", "3g", 0.5, 0, 0.5]], "relaxed_in": "r²SCAN", "starting_structure": "a calculated one from the Alexandria database"}, "ground_state": {"method": "r²SCAN", "program": "dft", "energy_above_hull_meV_per_atom": 0, "magnetic_order": "ferromagnetic", "kind_of_order_is_decided_in_this_method": false}, "notes_on_the_results": {"notes": ["The parameters are for atoms at rest. Velocities are for the γ ray of 77.3 keV. The splitting has the sign of eQVzz, for the ground level's tabulated quadrupole moment Q of +547 mb (Stone, IAEA, INDC(NDS)-0833, 2021).", "At Au the isomer shift comes out as +3.89 mm/s.", "At Au the calculation gives a contact hyperfine field of −44.6 T, counted as positive along the crystal's net spin moment.", "By Löwdin's projections in the DFT code, Au's d orbitals hold 9.67 electrons, and dxy + dx²−y² − (dxz + dyz)/2 − dz² is −0.02, with z along the axis of Vzz. These counts move charge from anions to cations, so they compare only between sites with like neighbours, and to about 0.03 electron. A positive imbalance makes Vzz more positive, but uneven p orbitals, which aren't counted, often outweigh it.", "The isomer shift is against a source in Pt, from the density at the nucleus by a straight line that is fitted to the measured shifts of 12 sites. It misses those by nearly a fifth of their range, so the shift isn't given as a value.", "The remaining notes are on the crystal's structure and ground state.", "The magnetic order is undecided, since the lowest states are too close to rank with confidence.", "Spin–orbit coupling takes the ground state's density of states at the Fermi level from 1.04 to 0.77 per eV per atom. So large a change may come from a sharp peak, and is then unreliable."]}, "run_times": {"this_property": ["r²SCAN single point with electric field gradients (6 atoms, 4,275 k-points, spin-polarised): 3.6 min on 4 vCPUs (Intel Xeon).", "r²SCAN single point with electric field gradients on a coarser k-mesh as a check (6 atoms, 2,160 k-points, spin-polarised): 89 s on 4 vCPUs (Intel Xeon).", "r²SCAN single point (6 atoms, 1,200 k-points, spin-polarised): 1.9 min on 4 vCPUs (Intel Xeon).", "Together these used 28 vCPU-minutes."]}}